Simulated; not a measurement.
{"formula": "OsSbSe", "space_group": "P2_1/c", "property": "vacancy", "of": {"defect": "Se vacancy", "charge": 0}, "method": {"name": "r²SCAN supercell, relaxed in a fixed cell", "program": "dft", "known_error": "In 25 pure metals the vacancy's energy was 0.3 eV from the measured one on average and up to 1.1 eV off, and five vacancies other than O's in compounds with a gap were 0.2 to 1.1 eV too low; no alloy or metallic compound was checked, and of magnetic compounds only two oxides, whose O vacancies were 0.3 and 0.9 eV too high."}, "notes": ["It is in a supercell of 72 atoms that repeats every 12.0 Å.", "In the compound the chemical potential of Se is at most its element's, and wherever it is lower, the vacancy costs less by as much.", "Only the neutral defect was calculated, though in a crystal with a gap a charged one may cost less.", "The values leave out spin–orbit coupling.", "The remaining notes are on the crystal's structure and ground state.", "The gap in r²SCAN is typically 20 to 30% too narrow, by our tests.", "With spin–orbit coupling a gap in r²SCAN is usually too narrow, so it needn't be nearer the real one than the gap without."], "caution": "Some of these results are doubtful; see the notes after them.", "values": {"formation_energy_with_its_atom_put_in_its_element_eV": 4.72, "element_as": "trigonal Se (space group P3_121)", "change_of_net_moment_muB": 0.0}, "structure": {"cell": {"a": 6.414, "b": 6.338, "c": 6.454, "beta": 112.8}, "sites": [["Os", "4e", 0.2131, 0.0053, 0.2001], ["Sb", "4e", 0.3553, 0.635, 0.121], ["Se", "4e", 0.1502, 0.1331, 0.8175]], "relaxed_in": "r²SCAN", "starting_structure": "a calculated one from the Materials Project"}, "ground_state": {"method": "r²SCAN", "program": "dft", "energy_above_hull_meV_per_atom": 0, "magnetic_order": "none"}, "notes_on_the_results": {"notes": ["With no atom moved, it would take 5.17 eV in a run without spin, and perhaps far less with spin.", "Relaxing moves the nearest atoms: 3 Os by 0.16 Å outwards on average; 1 Sb by 0.12 Å outwards.", "The crystal's gap in r²SCAN is 1.24 eV, and the vacancy leaves 2.0 empty states in it, about 0.6 eV above the valence band. Further empty levels lie down to about 0.2 eV under the conduction band, and its filled levels lie up to about 0.2 eV above the valence band, so any electrons that it frees lie there or lower.", "A learned potential (PET-OMat) gave DFT its first guess, and found no other low minimum by pushing the atoms around this vacancy."]}, "run_times": {"this_property": ["The learned potential PET-OMat, relaxations of a supercell with a vacancy (71 atoms, 1 defect position): 37 s on 16 vCPUs (AMD EPYC).", "r²SCAN relaxation in a fixed cell, 2 runs (6 k-points): 56 s (72 atoms, 5 steps) and 82 s (71 atoms, 9 steps) on 16 vCPUs (AMD EPYC).", "r²SCAN single point, 4 runs (71 atoms): from 34 s (6 k-points) to 1.8 min (6 k-points, spin-polarised) on 16 vCPUs (AMD EPYC), summing to 5.1 min.", "r²SCAN single point, 2 runs (12 atoms): 11 s (36 k-points) and 17 s (96 k-points) on 4 vCPUs (AMD EPYC).", "Together these used 2.2 vCPU-hours.", "Its runs, timed or not, include those on the perfect crystal, but not any shared ones behind its element's energy."]}}